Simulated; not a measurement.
{"material": "amorphous Si₈₆P₁₄ oxide", "nominal_atomic_percent": {"O": 67.43, "P": 4.56, "Si": 28.01}, "how_its_cells_were_made": "The learned potential PET-MAD-S 1.6 cooled 6 melts of about 99 atoms (starting temperature 4200 to 4500 K) at 92 to 99 K/ps, with its pressure corrected to DFT's, to 45% of their starting temperature, and then to 300 K in a few ps. VASP, in r²SCAN+rVV10 without spin, then relaxed each glass's atoms and volume at 0 K. Springs kept the hot anions from pairing. So fast a quench leaves more disorder than a real glass has, and the composition may really crystallise or unmix.", "cell": "Number 2 of 6. One cell's values scatter about the glass's.", "atoms_in_the_cell": {"O": 66, "P": 4, "Si": 28}, "structure": {"method": "A learned potential's quench, last relaxed in r²SCAN+rVV10 by our DFT code.", "cubic_cell_side_angstrom": 11.035, "positions_angstrom": {"O": [[5.73, 8.77, 9.68], [3.01, 1.5, 1.38], [10.92, 2.13, 4.0], [3.78, 2.38, 7.48], [7.96, 7.21, 0.8], [0.14, 8.97, 3.15], [2.78, 10.49, 10.99], [5.43, 4.95, 7.42], [10.17, 10.7, 0.67], [4.72, 2.01, 3.27], [4.75, 5.46, 3.46], [7.94, 5.36, 7.99], [7.51, 10.9, 0.73], [7.1, 5.19, 5.39], [8.37, 1.88, 4.85], [4.09, 6.56, 1.16], [7.4, 7.09, 3.39], [9.1, 3.61, 2.84], [3.79, 3.93, 1.6], [10.12, 3.96, 8.65], [5.04, 0.6, 10.89], [9.52, 10.21, 9.27], [10.22, 8.22, 0.14], [2.35, 2.9, 3.6], [4.87, 0.99, 5.77], [3.71, 9.12, 2.13], [3.16, 8.49, 9.54], [7.97, 9.65, 7.36], [10.14, 8.04, 7.43], [7.21, 0.52, 9.29], [0.73, 10.21, 5.28], [4.57, 0.01, 8.1], [5.5, 10.54, 3.64], [6.2, 4.81, 1.24], [0.47, 4.6, 3.32], [10.03, 5.85, 1.55], [0.43, 7.67, 5.28], [3.03, 0.13, 4.13], [7.25, 3.05, 6.94], [8.6, 9.3, 2.38], [0.1, 5.58, 7.06], [9.02, 0.94, 2.59], [1.98, 8.14, 0.63], [2.55, 0.45, 6.64], [3.45, 6.49, 5.66], [9.42, 5.84, 4.21], [1.18, 2.98, 8.1], [1.79, 7.54, 7.46], [9.6, 6.22, 9.9], [3.21, 4.42, 8.88], [3.04, 9.08, 5.7], [4.64, 6.48, 9.47], [2.62, 7.02, 3.19], [9.85, 3.27, 6.34], [4.45, 8.0, 7.56], [8.89, 1.02, 7.38], [8.02, 7.44, 5.93], [5.55, 4.03, 9.88], [6.14, 8.69, 1.86], [6.83, 2.32, 0.33], [2.86, 1.89, 9.85], [4.92, 7.99, 4.12], [1.13, 3.73, 5.79], [9.57, 9.31, 5.18], [8.11, 4.3, 10.42], [0.88, 9.5, 9.86]], "P": [[4.02, 0.9, 7.09], [10.99, 9.01, 4.59], [4.66, 7.99, 9.1], [2.21, 9.17, 10.53]], "Si": [[2.31, 10.48, 5.39], [0.94, 3.35, 4.26], [4.56, 0.7, 4.18], [9.35, 2.16, 3.58], [6.7, 3.88, 11.01], [2.67, 2.92, 8.59], [3.94, 6.69, 4.14], [8.59, 2.29, 6.41], [5.09, 9.13, 2.98], [8.89, 8.63, 6.54], [8.35, 10.89, 8.36], [8.84, 10.73, 1.63], [3.43, 2.62, 2.47], [0.08, 3.9, 7.2], [9.47, 6.8, 0.35], [10.37, 9.65, 10.5], [7.59, 8.06, 2.11], [9.99, 4.99, 2.94], [0.33, 7.12, 6.85], [3.07, 7.67, 1.78], [6.65, 0.81, 10.79], [3.49, 0.95, 10.98], [4.73, 4.96, 8.87], [7.98, 6.37, 4.72], [6.95, 4.65, 6.92], [8.98, 4.91, 9.18], [4.75, 5.2, 1.84], [3.14, 7.76, 6.61]]}}, "density": {"method": "The volume that VASP's r²SCAN+rVV10 gave after the learned potential's quench.", "known_error": "It was 4% from the measured density (root mean square) in 45 oxide glasses and dense films.", "g_per_cm3": 2.43}, "thermal_conductivity": {"method": "Calculated by the harmonic theory of Allen and Feldman, in r²SCAN+rVV10 without spin, by our plane-wave PAW DFT code. That relaxed the cell's atoms again at its volume, to 0.003 eV/Å, and found its force constants by perturbation theory, at 500 eV and Γ. They were interpolated to 4×4×4 wavevectors, with the long-ranged forces of the Born charges. A mode's diffusivity sums its couplings to the others by the heat flux, and we gave that sum's delta function a Gaussian's standard deviation of 1.6 meV, which is four spacings of the lower half of the modes. The modes have Bose–Einstein statistics, and the structure is frozen at every temperature. Anharmonicity, the long free paths of sound waves, any electrons' heat and a film's interfaces are left out.", "known_error": "It usually reads low, and it failed its check on films. For about 55 bulk oxide glasses at room temperature, it gave a median 0.8 of the measured value, and 0.65 to 1.1 for eight in ten. About a quarter of those were measured as diffusivities, which we multiplied by our own heat capacities. For 19 oxide and nitride films the median was 0.8 too, but that range was 0.5 to 1.6, and it predicted the changes between one laboratory's films no better than assuming none. In–Zn and In–Ga–Zn oxides read 0.45 to 0.75, and no oxide of Hf or Zr could be checked. Other temperatures are nearly unchecked, and the cold values can be much lower still, as Si₃N₄'s was at 100 K.", "at_300_k_w_per_m_k": 0.934, "along_x_y_and_z_at_300_k_w_per_m_k": [0.741, 1.07, 0.994], "by_temperature_w_per_m_k": {"100 K": 0.463, "150 K": 0.643, "200 K": 0.77, "250 K": 0.863, "300 K": 0.934, "400 K": 1.03, "500 K": 1.09, "600 K": 1.13}}, "dielectric_response": {"method": "Perturbation theory in r²SCAN+rVV10 by our DFT code, on a shifted 2×2×2 mesh, with the ions' part from the harmonic modes at Γ. One soft mode can dominate that part in a cell.", "known_error": "These weren't themselves checked against measurements. In 356 oxide cells both constants were a median 2% above those of a method in VASP, whose static constant erred by about 25% against measured oxides. That one was 1.6 to 1.8 times too high for five of nine films with much La or Zr, and only 0.4 to 0.6 of the four highest measured constants, those of Nb₂O₅, SrTa₂O₆, LaLuO₃ and a bismuth borate.", "electronic_dielectric_constant": 2.27, "static_dielectric_constant": 4.23, "mean_born_charges_e": {"O": -1.59, "P": 3.47, "Si": 3.26}}, "run_times": ["r²SCAN+rVV10 relaxation, perturbation theory with a field and Allen–Feldman sums in our DFT code (98 atoms): 334 s on 16 vCPUs (AMD EPYC)."]}